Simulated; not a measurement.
{"formula": "Y3Mg2TiS8", "space_group": "R-3m", "property": "orbital make-up of the electronic states", "method": {"name": "r²SCAN, with Löwdin's projections of the states", "program": "our DFT code", "known_error": "In our tests on 61 crystals, our DFT code and VASP agreed within 0.05 eV on a centre and 1 point on a share nine times in ten, but another choice of orbitals often changes a share by 10 to 60% of itself, and typically moves a centre by 0.1 eV, or by 0.3 for an early metal's d and 0.7 for a metal's p."}, "notes": ["Our DFT code projects the states on free atoms' orbitals, made orthogonal by Löwdin's method, and our own script averages over energy, so counts and shares are approximate.", "A shell's centre is the mean energy of the middle 80% of its filled states, over all its element's atoms, and its marks are the means around their 10% and 90% points. Its count includes its share of the bonds, so a formally empty shell has one too.", "Energies are from the valence-band top, and states are counted down to −17 eV. A shell may have gaps between its marks, so its centre is a mean and needn't be a level. Weight in a distant band can pull a mark far out, and the centre too.", "The shares of the highest filled and the lowest empty state are means over any states that are degenerate with them. Those within 0.3 eV can differ, since a flatter band nearby can outweigh that state.", "The rest of the states lies in shells that aren't named, such as most elements' outer s, or in no orbital, as between the atoms. Most metals' empty p shells aren't projected on, so their neighbours' counts and shares take in part of that weight.", "The d shell of Y is wide enough to take in part of the neighbours' states, so its weight in the filled states can be too high.", "The remaining notes are on the crystal's structure and ground state.", "r²SCAN can choose the wrong magnetic order, or give one to a crystal that really has none."], "caution": "The crystal's structure or ground state is in some doubt; see the notes after the results.", "values": {"filled_shells": {"Y 4d": {"electrons_per_atom": 1.7, "centre_eV": null, "lower_mark_eV": null, "upper_mark_eV": -2.4}, "Ti 3d": {"electrons_per_atom": 2.5, "centre_eV": -2.38, "lower_mark_eV": null, "upper_mark_eV": 0.0}, "S 3p": {"electrons_per_atom": 5.0, "centre_eV": -3.13, "lower_mark_eV": -4.5, "upper_mark_eV": -1.9}}, "shares_within_0.3_eV_of_the_valence_band_top_percent": {"Ti 3d": 80, "S 3p": 13, "Y 4d": 3, "the rest": 5}, "shares_within_0.3_eV_of_the_conduction_band_bottom_percent": {"Ti 3d": 73, "Y 4d": 13, "S 3p": 10, "the rest": 4}, "shares_of_the_highest_filled_state_percent": {"Ti 3d": 80, "S 3p": 15, "Y 4d": 2, "the rest": 3}, "shares_of_the_lowest_empty_state_percent": {"Ti 3d": 66, "Y 4d": 26, "S 3p": 5, "the rest": 4}, "other_spins_edge_below_the_valence_band_top_eV": 1.31, "other_spins_edge_above_the_conduction_band_bottom_eV": 0.4, "top_and_bottom_have_opposite_spins": false}, "structure": {"cell": {"a": 7.798, "c": 18.72}, "sites": [["Y", "9d", 0.5, 0, 0.5], ["Mg", "6c", 0, 0, 0.3752], ["Ti", "3a", 0, 0, 0], ["S", "6c", 0, 0, 0.2456], ["S", "18h", 0.1555, 0.8445, 0.0785]], "relaxed_in": "r²SCAN", "starting_structure": "a calculated one from the Materials Project"}, "ground_state": {"method": "r²SCAN", "program": "our DFT code", "energy_above_hull_meV_per_atom": 47, "magnetic_order": "ferromagnetic", "kind_of_order_is_decided_in_this_method": false}, "notes_on_the_results": {"notes": ["Part of Y 4d lies far down, among the s bands, which pull its lower mark down to −12.8 eV, and can pull its centre too, which comes out at −4.52 eV, so neither is given as a value.", "Part of Ti 3d lies far down, among the s bands, which pull its lower mark down to −6.2 eV, so that isn't given as a value.", "The remaining notes are on the crystal's structure and ground state.", "The magnetic order is undecided, since the lowest states are too close to rank with confidence.", "The gap depends on the order: in r²SCAN and on the same k-points, another state, with opposed spins and no net moment, has a gap that is 0.11 eV wider.", "Without a U, the gap in r²SCAN of a compound with moments on an open d shell can be several times too narrow."]}, "run_times": {"this_property": ["Our DFT code, r²SCAN single point with density of states (14 atoms, 5×5×5 k-mesh, 9×9×9 k-mesh for the density of states, spin-polarised): 32 s on 16 vCPUs (AMD EPYC)."]}}